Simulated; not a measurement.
{"formula": "Rb4TlF5", "space_group": "I4", "property": "orbital make-up of the electronic states", "method": {"name": "r²SCAN, with Löwdin's projections of the states", "program": "our DFT code", "known_error": "In our tests on 61 crystals, our DFT code and VASP agreed within 0.05 eV on a centre and 1 point on a share nine times in ten, but another choice of orbitals often changes a share by 10 to 60% of itself, and typically moves a centre by 0.1 eV, or by 0.3 for an early metal's d and 0.7 for a metal's p."}, "notes": ["Our DFT code projects the states on free atoms' orbitals, made orthogonal by Löwdin's method, and our own script averages over energy, so counts and shares are approximate.", "A shell's centre is the mean energy of the middle 80% of its filled states, over all its element's atoms, and its marks are the means around their 10% and 90% points. Its count includes its share of the bonds, so a formally empty shell has one too.", "What a shell has below the lowest energy that is counted, as in the 2s bands of N, O and F, is left out, so its count can be short.", "Energies are from the valence-band top, and states are counted down to −12 eV, or −17 for Rb 4p and Tl 6s. A shell may have gaps between its marks, so its centre is a mean and needn't be a level. Weight in a distant band can pull a mark far out, and the centre too.", "The shares of the highest filled and the lowest empty state are means over any states that are degenerate with them. Those within 0.3 eV can differ, since a flatter band nearby can outweigh that state.", "The rest of the states lies in shells that aren't named, such as most elements' outer s, or in no orbital, as between the atoms. At the lowest empty state it is so large that the named shells are a poor description. Most metals' empty p shells aren't projected on, so their neighbours' counts and shares take in part of that weight.", "These states are calculated without spin–orbit coupling, which would split Rb 4p and Tl 6p.", "The remaining notes are on the crystal's structure and ground state.", "Without spin–orbit coupling, the gap in r²SCAN of a halide of Tl or Pb is typically about 10% too narrow.", "With spin–orbit coupling a gap in r²SCAN is usually too narrow, so it needn't be nearer the real one than the gap without."], "values": {"filled_shells": {"Rb 4p": {"electrons_per_atom": 6.0, "centre_eV": -8.8, "lower_mark_eV": -9.1, "upper_mark_eV": -8.6}, "Tl 6s": {"electrons_per_atom": 1.8, "centre_eV": -2.67, "lower_mark_eV": -4.3, "upper_mark_eV": -0.1}, "Tl 6p": {"electrons_per_atom": 0.5, "centre_eV": -2.47, "lower_mark_eV": -7.2, "upper_mark_eV": -1.1}, "F 2p": {"electrons_per_atom": 5.8, "centre_eV": -1.89, "lower_mark_eV": -2.5, "upper_mark_eV": -1.5}}, "shares_within_0.3_eV_of_the_valence_band_top_percent": {"F 2p": 55, "Tl 6s": 38, "Tl 6p": 3, "the rest": 4}, "shares_within_0.3_eV_of_the_conduction_band_bottom_percent": {"Tl 6p": 60, "F 2p": 6, "Tl 6s": 1, "the rest": 33}, "shares_of_the_highest_filled_state_percent": {"F 2p": 55, "Tl 6s": 40, "Tl 6p": 2, "the rest": 2}, "shares_of_the_lowest_empty_state_percent": {"Tl 6p": 50, "F 2p": 6, "the rest": 44}}, "structure": {"cell": {"a": 8.848, "c": 5.681}, "sites": [["Rb", "8c", 0.1006, 0.2983, 0], ["Tl", "2a", 0, 0, 0.5158], ["F", "2a", 0, 0, 0.0904], ["F", "8c", 0.0983, 0.2992, 0.497]], "relaxed_in": "r²SCAN", "starting_structure": "a calculated one from the Open Quantum Materials Database"}, "ground_state": {"method": "r²SCAN", "program": "our DFT code", "energy_above_hull_meV_per_atom": 6, "magnetic_order": "none"}, "notes_on_the_results": {"notes": ["The highest energy at which Rb 4p holds most of the states is −8.52 eV, and the next band begins 4.15 eV above that."]}, "run_times": {"this_property": ["Our DFT code, r²SCAN single point with density of states (10 atoms, 6×6×6 k-mesh, 12×12×12 k-mesh for the density of states): 33 s on 16 vCPUs (Intel Xeon)."]}}